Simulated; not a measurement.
{"formula": "Pd8In2Te", "space_group": "P4/mmm", "property": "plasma frequency and Fermi velocity", "method": {"name": "r²SCAN", "program": "The DFT code and BoltzTraP2 26.3.1", "known_error": "In our tests on 28 metals, its plasma frequencies missed the measured ones by 13% in the median and were mostly too high, most of all in the magnets Fe and FeSn, at 1.7 and 2.6 times the measured."}, "notes": ["BoltzTraP2 interpolated the bands from 693 irreducible k-points. The sums over the Fermi surface are at 300 K, without spin–orbit coupling. The plasma frequency is Drude's, unscreened. All electrons are taken to have one mean free path λ, which isn't calculated. Correlations that make electrons heavier are left out."], "structure": {"cell": {"a": 4.056, "c": 11.309}, "sites": [["Pd", "2e", 0, 0.5, 0.5], ["Pd", "2g", 0, 0, 0.3267], ["Pd", "4i", 0, 0.5, 0.1535], ["In", "2h", 0.5, 0.5, 0.3293], ["Te", "1a", 0, 0, 0]], "relaxed_in": "r²SCAN", "starting_structure": "a calculated one, made by putting other elements into a structure from the Materials Project or the Crystallography Open Database and relaxing it with the learned potential PET-OMat"}, "values": {"plasma_frequency_eV": 3.12, "rms_fermi_velocity_1e5_m_per_s": 4.9, "resistivity_times_mean_free_path_1e-16_ohm_m2": 28.5, "lowest_plasma_frequency_eV": 3.04, "highest_plasma_frequency_eV": 3.28, "resistivity_times_mean_free_path_along_best_axis_1e-16_ohm_m2": 27.2, "resistivity_times_mean_free_path_along_worst_axis_1e-16_ohm_m2": 31.8}, "ground_state": {"method": "r²SCAN", "program": "dft", "energy_above_hull_meV_per_atom": 0, "magnetic_order": "none"}, "notes_on_the_results": {"notes": ["The plasma frequency is 3.04 eV in the ab plane and 3.28 along c, with a root mean square of 3.12. On their own k-mesh, these sums have 0.26 states per eV and atom at the Fermi level.", "The resistivity times λ is 27.2 × 10⁻¹⁶ Ω m² in the ab plane and 31.8 along c, with a harmonic mean of 28.5."]}, "run_times": {"this_property": ["r²SCAN single point with band energies (11 atoms, 256 k-points, bands at 50 k-points): 20 s on 4 vCPUs (AMD EPYC).", "r²SCAN single point with band energies, 6 runs (11 atoms, 256 k-points): from 12 s (bands at 115 k-points) to 33 s (bands at 320 k-points) on 16 vCPUs (AMD EPYC), summing to 2.0 min.", "BoltzTraP2, band interpolation and Boltzmann transport, 4 runs (11 atoms, 7 bands): from 3 s (50 irreducible k-points) to 7 s (693 irreducible k-points) on 4 vCPUs (AMD EPYC), summing to 20 s.", "Together these used 34 vCPU-minutes."]}}